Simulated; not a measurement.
{"material": "Cmcm ZrSi(111) on P6₃/mmc Ho(0001)", "family": "joints between two conductors", "design": {"substrate": "Ho", "film": "ZrSi", "fit": 1}, "method": "One abrupt interface between two stoichiometric slabs in vacuum, at 0 K, with the film strained to the substrate. Indices are on the axes of each space group's standard setting. Each crystal was relaxed beforehand in r²SCAN+rVV10 in VASP. The learned potential PET-MAD ranked its faces and endings, and with D3 chose the arrangement, and but for magnetic metals and some other magnets set the film's thinning and inner displacements and each slab's far face, which DFT holds as they are. r²SCAN+rVV10 in our DFT code (PAW, 480 eV, dipole correction) relaxed up to 6 Å on each side of the interface, and the same atoms of each slab alone, for up to three pairs of endings. The values are those of the pair with the highest work of separation less the cost of its two cuts, which is the potential's less what the bare slabs gain in DFT.", "check_against_measurements": {"summary": "The works were compared with published values for 30 pairs. The 6 pairs of solid elements, whose values rest on estimated surface energies, were 0.27 J/m² off (root mean square), but the 24 of a metal on a carbide, nitride or boride, mostly measured as liquid drops and then raised by 28% (the median by which the solid metals' calculated surface energies exceed their liquids' measured surface tensions), were 1.3 J/m² too high on average, and their differences hardly beat predicting none (1.15 against 1.26 J/m²). The work functions of 41 faces, nearly all of elements, were 0.31 eV off, and 0.11 eV too low on average. Works between other compounds, and the distance, are unchecked. About a fifth of the library was added after this comparison: most of its magnets, ordered alloys and semimetals, every crystal of over 24 atoms, and those with Pr, Nd or a noble gas.", "properties": {"work of separation": {"bar": "missed, with an error in a change of 1.18 J/m², against a bar of 0.45 and 1.44 for predicting no change", "least_change_taken_as_resolved": "1.45 J/m²"}, "contact potential": {"bar": "missed, with an error in a change of 0.41 eV, against a bar of 0.30 and 0.82 for predicting no change", "least_change_taken_as_resolved": "0.45 eV"}}}, "known_limit": "Where our DFT code holds a lanthanide's 4f shell in the core, it uses pslibrary's PAW files with an added f projector. That projector was set by agreement with VASP, so a repeat in VASP isn't wholly independent.", "warnings": ["The 4f electrons of Ho are held in the core, as for a trivalent atom, by pslibrary's PAW files with an added f projector that was set by agreement with VASP.", "Nothing tests how far the two crystals would react in time, or whether this interface could be grown. Other faces, endings or oxygen contents can give very different values."], "substrate": {"formula": "Ho", "space_group": "P6_3/mmc", "lattice_lengths_A": [3.595, 3.595, 5.544], "face": "(0001)", "cells_in_the_ending": 1, "outer_planes_before_relaxing": "Ho, Ho at 2.8 Å", "bare_work_function_eV": 3.36}, "film": {"formula": "ZrSi", "space_group": "Cmcm", "lattice_lengths_A": [3.763, 9.933, 3.751], "face": "(111)", "cells_in_the_ending": 1, "outer_planes_before_relaxing": "ZrSi, ZrSi at 0.8 Å, ZrSi at 2.7 Å", "on_the_relaxed_bare_face": "each element's outermost atom lies at a depth of 0.0 Å for Si and 0.4 Å for Zr", "note": "The lattice lengths are the unstrained crystal's, and the bare levels the strained film's.", "bare_work_function_eV": 4.14}, "fit": "3 cells of ZrSi(111) on 7 of Ho(0001), with [11-2] along [1-100], in 78.3 Å² and 95 atoms; the film is strained by −0.2% and −4.2% in the plane and +1.1% along its normal", "values": {"work_of_separation_J_per_m2": 2.75, "shortest_distance_across_A": 2.74, "contact_potential_eV": 0.78}, "standard_errors": {}, "definitions": {"work_of_separation_J_per_m2": "The energy to part the interface into two relaxed slabs, with the film still strained.", "shortest_distance_across_A": "The shortest distance between an atom of the substrate and one of the film.", "contact_potential_eV": "The film's work function less the substrate's, on the bare faces that join."}, "search": ["the learned potential PET-MAD, with D3's dispersion, relaxed 32 placings, and has a work of separation of 2.74 J/m² for this one", "Ho ends, before relaxing and in one cell of its face, in Ho, Ho at 2.8 Å", "ZrSi ends, before relaxing and in one cell of its face, in ZrSi, ZrSi at 0.8 Å, ZrSi at 2.7 Å", "the potential has no spin, and was given Y in place of Ho"], "other_endings": [], "bonding": "shortest distance across 2.74 Å (Si–Ho, the film's atom first); contacts within 1.17 times their covalent radii and 0.7 Å of both atoms' shortest: Si–Ho 14.0 per nm² at 2.74–3.42 Å, Zr–Ho 12.8 per nm² at 3.03–3.58 Å", "structure": {"cell_A": [[0.0, 6.226, 0.0], [-12.581, -3.113, 0.0], [0.0, 0.0, 38.4]], "symbols": "Ho Ho Ho Ho Ho Ho Ho Ho Ho Ho Ho Ho Ho Ho Ho Ho Ho Ho Ho Ho Ho Ho Ho Ho Ho Ho Ho Ho Ho Ho Ho Ho Ho Ho Ho Si Zr Zr Si Si Zr Zr Si Si Zr Zr Si Si Zr Zr Si Si Zr Zr Si Si Zr Zr Si Si Zr Zr Si Si Zr Zr Si Si Zr Zr Si Si Zr Zr Si Si Zr Zr Si Si Zr Zr Si Si Zr Zr Si Si Zr Zr Si Si Zr Zr Si", "substrate_atoms": 35, "positions_from_the_learned_potential_A": [[-8.99, 1.02, 6.63], [-10.78, 2.07, 9.39], [-8.99, 1.04, 12.26], [-10.8, 2.04, 15.08], [-9.01, 1.04, 17.89], [-5.39, 1.02, 6.63], [-7.19, 2.07, 9.39], [-5.39, 1.04, 12.26], [-7.14, 2.12, 15.2], [-5.3, 0.97, 18.2], [-7.19, 4.14, 6.63], [-8.99, -1.04, 9.39], [-7.19, 4.15, 12.26], [-8.97, -1.06, 15.1], [-7.4, 4.19, 18.32], [-1.8, 1.02, 6.63], [-3.59, 2.07, 9.39], [-1.8, 1.04, 12.26], [-3.58, 2.02, 15.15], [-1.8, 1.15, 18.14], [-3.59, 4.14, 6.63], [-5.39, -1.04, 9.39], [-3.59, 4.15, 12.26], [-5.47, -1.0, 15.14], [-3.71, 4.22, 17.79], [-10.78, -2.09, 6.63], [-12.58, -1.04, 9.39], [-10.78, -2.08, 12.26], [-0.04, 2.12, 15.12], [-10.87, -2.13, 17.75], [-12.58, 1.02, 6.63], [-1.8, 5.19, 9.39], [0.0, 4.15, 12.26], [-1.75, 5.22, 15.15], [-12.49, 1.02, 18.26], [-6.13, 2.24, 31.77], [-7.85, 0.27, 31.38], [-8.65, 3.4, 30.85], [-10.36, 1.34, 30.93], [-8.68, 1.22, 29.05], [-6.19, 2.29, 28.91], [-11.21, 2.32, 28.35], [-8.75, 3.41, 28.15], [-11.21, 0.13, 26.48], [-8.73, 1.2, 26.31], [-9.57, -1.88, 25.75], [-11.29, 2.31, 25.58], [-9.58, 2.15, 23.87], [-11.3, 0.13, 23.7], [-7.94, 0.14, 23.15], [-9.65, -1.89, 23.0], [-12.14, 1.12, 21.22], [-9.66, 2.2, 21.11], [-6.3, 2.23, 20.81], [-7.89, 0.19, 20.32], [-1.94, 5.35, 31.77], [-3.65, 3.38, 31.38], [-4.45, 0.29, 30.85], [-6.17, 4.45, 30.93], [-4.49, 4.34, 29.05], [-1.99, 5.41, 28.91], [-7.02, -0.8, 28.35], [-4.55, 0.29, 28.15], [-7.02, 3.24, 26.48], [-4.54, 4.31, 26.31], [-5.38, 1.24, 25.75], [-7.09, -0.8, 25.58], [-5.37, -0.99, 23.91], [-7.11, 3.23, 23.73], [-3.73, 3.23, 23.14], [-5.43, 1.19, 23.05], [-7.95, 4.23, 21.26], [-5.45, -0.98, 21.19], [-2.1, 5.24, 20.66], [-3.8, 3.2, 20.35], [-10.33, -0.88, 31.77], [-12.04, -2.85, 31.38], [-0.26, 3.4, 30.85], [-1.97, 1.34, 30.93], [-0.3, 1.22, 29.05], [-10.38, -0.82, 28.91], [-2.83, 2.32, 28.35], [-0.36, 3.41, 28.15], [-2.83, 0.13, 26.48], [-0.35, 1.2, 26.31], [-1.18, 4.35, 25.75], [-2.9, 2.31, 25.58], [-1.18, 2.14, 23.91], [-2.91, 0.11, 23.7], [-12.13, -2.97, 23.12], [-1.24, 4.33, 23.02], [-3.75, 1.03, 21.12], [-1.26, 2.17, 21.24], [-10.43, -0.88, 20.66], [-12.23, -2.89, 20.22]], "relaxed_positions_A": [[-8.99, 1.02, 6.63], [-10.78, 2.07, 9.39], [-8.99, 1.04, 12.26], [-10.82, 2.03, 14.98], [-9.01, 1.07, 17.67], [-5.39, 1.02, 6.63], [-7.19, 2.07, 9.39], [-5.39, 1.04, 12.26], [-7.12, 2.14, 15.07], [-5.25, 0.93, 18.08], [-7.19, 4.14, 6.63], [-8.99, -1.04, 9.39], [-7.19, 4.15, 12.26], [-8.96, -1.08, 14.97], [-7.34, 4.17, 18.15], [-1.8, 1.02, 6.63], [-3.59, 2.07, 9.39], [-1.8, 1.04, 12.26], [-3.59, 2.01, 15.06], [-1.77, 1.14, 18.0], [-3.59, 4.14, 6.63], [-5.39, -1.04, 9.39], [-3.59, 4.15, 12.26], [-5.47, -0.97, 15.04], [-3.66, 4.18, 17.62], [-10.78, -2.09, 6.63], [-12.58, -1.04, 9.39], [-10.78, -2.08, 12.26], [-0.04, 2.12, 15.02], [-10.83, -2.08, 17.56], [-12.58, 1.02, 6.63], [-1.8, 5.19, 9.39], [0.0, 4.15, 12.26], [-1.77, 5.22, 15.04], [-12.46, 1.04, 18.11], [-6.2, 2.18, 31.6], [-7.91, 0.21, 31.21], [-8.71, 3.34, 30.68], [-10.43, 1.28, 30.77], [-8.75, 1.17, 28.88], [-6.25, 2.24, 28.74], [-11.28, 2.26, 28.18], [-8.82, 3.35, 27.98], [-11.28, 0.07, 26.31], [-8.8, 1.14, 26.14], [-9.64, -1.93, 25.58], [-11.36, 2.25, 25.41], [-9.61, 2.12, 23.7], [-11.32, 0.09, 23.53], [-7.95, 0.11, 22.97], [-9.67, -1.92, 22.82], [-12.13, 1.1, 21.04], [-9.66, 2.17, 20.92], [-6.3, 2.2, 20.63], [-7.9, 0.17, 20.11], [-2.01, 5.29, 31.6], [-3.72, 3.32, 31.21], [-4.52, 0.23, 30.68], [-6.23, 4.4, 30.77], [-4.56, 4.28, 28.88], [-2.06, 5.35, 28.74], [-7.09, -0.85, 28.18], [-4.62, 0.24, 27.98], [-7.09, 3.18, 26.31], [-4.61, 4.26, 26.14], [-5.45, 1.18, 25.58], [-7.16, -0.86, 25.41], [-5.4, -1.01, 23.73], [-7.13, 3.2, 23.54], [-3.75, 3.21, 22.97], [-5.45, 1.17, 22.87], [-7.95, 4.22, 21.06], [-5.45, -0.99, 21.01], [-2.1, 5.22, 20.47], [-3.83, 3.19, 20.16], [-10.4, -0.93, 31.6], [-12.11, -2.9, 31.21], [-0.33, 3.34, 30.68], [-2.04, 1.28, 30.77], [-0.36, 1.17, 28.88], [-10.45, -0.88, 28.74], [-2.89, 2.26, 28.18], [-0.43, 3.35, 27.98], [-2.9, 0.07, 26.31], [-0.42, 1.14, 26.14], [-1.25, 4.3, 25.58], [-2.97, 2.25, 25.41], [-1.21, 2.12, 23.74], [-2.94, 0.08, 23.54], [-12.15, -2.98, 22.95], [-1.26, 4.31, 22.84], [-3.74, 1.02, 20.96], [-1.27, 2.16, 21.06], [-10.44, -0.91, 20.46], [-12.24, -2.91, 20.04]], "largest_force_eV_per_A": 0.021}, "run_times": ["structure search with the learned potential PET-MAD and D3 (95 atoms): 101 s on 16 vCPUs (AMD EPYC).", "r²SCAN+rVV10 relaxation of a slab in our DFT code, 3 runs (35 to 95 atoms): 52 to 375 s each on 16 vCPUs (AMD EPYC).", "r²SCAN+rVV10 single point of a slab in our DFT code, 3 runs (35 to 95 atoms): 87 to 304 s each on 16 vCPUs (Intel Xeon)."]}